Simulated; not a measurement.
{"formula": "Cs3Ca2PuCl9", "space_group": "P-3m1", "property": "relaxed structure and formation energy", "method": {"name": "r²SCAN+rVV10", "program": "dft", "known_error": "On compounds of Pa to Cm in our tests, with or without rVV10, it missed over 50 measured formation enthalpies by 0.07 to 0.08 eV per atom and 147 volumes by 2.2% on average."}, "notes": ["A learned potential took the relaxation's first steps, and DFT finished it. No distortion of lower symmetry was looked for, except any that an order of spins or orbitals brings, so the crystal may be unstable against one.", "The values with spin–orbit coupling rest on a further run, with no atom moved and the spins started along c. All the others leave it out. With Pa to Cm we haven't tested the coupling's effect on the formation energy against measurement, and it can differ much between functionals and between programs.", "The hull is built from a list of measured and predicted phases of these elements, in the same method. Most of those were relaxed by a learned potential and then loosely by DFT, which in a few left the potential's cell as it was.", "In our tests the cohesive energies of Th to Cm missed by up to 1 eV per atom.", "The density takes Pu's mass number as 244.", "A label such as Cs1 counts that element's sites, in the structure's order.", "The formation energy is relative to bcc Cs, fcc Ca, distorted δ-Pu (not its usual form, antiferromagnetic in r²SCAN+rVV10, unlike the real metal) and Cl₂ molecules.", "Our list of phases has no other structure of this formula, so none was compared.", "A partly filled 5f shell has several states in r²SCAN, and a calculation can end in one that is up to 0.1 eV per atom above the lowest, with another gap and another ranking of the magnetic orders. In our tests, r²SCAN put plutonium's dihalides, Pu₂Cl₅ and Pu₂Br₅ 50 to 150 meV per atom below mixtures of the metal and the trihalide. That is doubtful, since a study of the phase diagram of Pu and PuCl₃ found no lower chloride (Los Alamos report LADC-5728).", "The moments on plutonium are the spins alone, without the orbital moment, which opposes the spin and is usually as large or larger. The real moments on plutonium, and their order, may be quite different, or they may vanish. With five 5f electrons plutonium's real moment is about 1 μB at most, and with six it is zero, so a larger spin here doesn't mean a larger real moment.", "Plutonium has no stable isotope, so this crystal is radioactive.", "Its gap is called direct or indirect in the zone of the magnetic cell, which is twice as large as the crystal's primitive cell and folds its bands. r²SCAN puts the filled 5f levels of plutonium too high and the empty ones too low, so the real gap may be much wider than r²SCAN's, as it was by 1.5 to 2 eV in our tests of three dioxides.", "Its two gaps alone don't show whether spin–orbit coupling has inverted the bands.", "With spin–orbit coupling a gap in r²SCAN+rVV10 is usually too narrow, unless the bands are inverted, so it needn't be nearer the real one than the gap without.", "r²SCAN+rVV10 can choose the wrong magnetic order, or give one to a crystal that really has none."], "caution": "Some of these results are doubtful; see the notes after them.", "structure": {"cell": {"a": 7.688, "c": 9.434}, "sites": [["Cs", "1a", 0, 0, 0], ["Cs", "2d", "1/3", "2/3", 0.3327], ["Ca", "2d", "1/3", "2/3", 0.8399], ["Pu", "1b", 0, 0, 0.5], ["Cl", "3e", 0.5, 0, 0], ["Cl", "6i", 0.1706, 0.8294, 0.6729]], "relaxed_in": "r²SCAN+rVV10", "before_relaxation": {"source": "a calculated one from the Alexandria database", "space_group": "P-3m1", "cell": {"a": 7.817, "c": 9.585}, "sites": [["Cs", "1a", 0, 0, 0], ["Cs", "2d", "1/3", "2/3", 0.3317], ["Ca", "2d", "1/3", "2/3", 0.8383], ["Pu", "1b", 0, 0, 0.5], ["Cl", "3e", 0.5, 0, 0], ["Cl", "6i", 0.1699, 0.8301, 0.6712]]}}, "values": {"formation_energy_eV_per_atom": -2.554, "energy_above_hull_meV_per_atom": 20, "cohesive_energy_eV_per_atom": 4.04, "band_gap_eV": 0.6, "gap_is_direct": true, "least_direct_gap_eV": 0.6, "density_g_per_cm3": 3.58, "volume_Å3_per_atom": 32.2, "magnetic_order": "antiferromagnetic", "kind_of_order_is_decided_in_this_method": false, "net_moment_μB_per_formula_unit": 0.0, "formation_energy_with_spin_orbit_eV_per_atom": -2.531, "band_gap_with_spin_orbit_eV": 0.28, "dimensions_of_bonding": 3, "is_polar": false, "nearest_neighbours_Å": {"Ca–Cl": 2.68, "Pu–Cl": 2.8, "Cs–Cl": 3.83}, "neighbours": {"Cs1": "12 Cl (6 at 3.83 and 6 at 3.84 Å) [CsCl₁₂ cuboctahedron]", "Cs2": "12 Cl (9 at 3.84 and 3 at 3.87 Å) [CsCl₁₂ cuboctahedron]", "Ca": "6 Cl at 2.68 Å [CaCl₆ octahedron]", "Pu": "6 Cl at 2.80 Å [PuCl₆ octahedron]", "Cl1": "2 Ca at 2.68 Å (180° apart) and 4 Cs at 3.84 Å", "Cl2": "1 Ca at 2.68 Å, 1 Pu at 2.80 Å and 4 Cs (1 at 3.83, 2 at 3.84 and 1 at 3.87 Å)"}, "lowest_mixture_of_other_formulas": [{"formula": "CsCaCl3", "space_group": "Pm-3m", "share_of_atoms": 0.667, "formation_energy_eV_per_atom": -2.691, "structure_is_from": "the Materials Project"}, {"formula": "Pu2Cl5", "space_group": "C2/c", "share_of_atoms": 0.187, "formation_energy_eV_per_atom": -2.505, "structure_is_from": "OQMD"}, {"formula": "CsCl", "space_group": "Pm-3m", "share_of_atoms": 0.133, "formation_energy_eV_per_atom": -2.341, "structure_is_from": "the Materials Project"}, {"formula": "Pu", "share_of_atoms": 0.013}], "energy_above_that_mixture_meV_per_atom": 20}, "notes_on_the_results": {"notes": ["Through its 6 Cl, Ca shares corners with 3 Ca (Ca–Cl–Ca 180°) and 3 Pu. Through its 6 Cl, Pu shares corners with 6 Ca. That count leaves out Cs.", "The magnetic order is undecided, since the lowest states are too close to rank with confidence.", "A distortion to a lower symmetry shifts atoms by up to 0.01 Å, which is averaged out in the structure that is given."]}, "run_times": {"relaxation_and_ground_state": ["The learned potential PET-OMat, first guess at the structure, which DFT may not use (15 atoms): 11 s on 4 vCPUs (AMD EPYC).", "r²SCAN+rVV10 single point, 2 runs (15 atoms, spin-polarised): 53 s (36 k-points, light settings) and 2.1 min (18 k-points) on 4 vCPUs (Intel Xeon).", "r²SCAN+rVV10 single point, 16 runs (spin-polarised): from 19 s (15 atoms, 36 k-points, light settings) to 15 min (30 atoms, 40 k-points) on 16 vCPUs, summing to 33 min.", "r²SCAN+rVV10 relaxation, 2 runs (15 atoms, spin-polarised): 2.1 min (100 k-points, 5 steps) and 5.5 min (48 k-points, 9 steps) on 16 vCPUs (Intel Xeon).", "r²SCAN+rVV10 single point with band energies, 3 runs (30 atoms, spin-polarised): from 1.8 min (12 k-points, bands at 11 k-points) to 19 min (40 k-points, bands at 106 k-points) on 16 vCPUs, summing to 34 min.", "r²SCAN+rVV10+SOC single point with band energies, 2 runs (30 atoms, 12 k-points): 65 min (bands at 11 k-points) and 3.6 h (with a search for the band edges over many further k-points) on 16 vCPUs (Intel Xeon).", "Together these used 95 vCPU-hours."]}}